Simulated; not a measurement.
{"series": "A radical breaks one of a surface atom's bonds (the etchant: Cl; the surface: Si(100)-(2×1), with one Cl on each dimer atom; the site: 1; the atom's end groups: Cl₂; the atom's bonds to the solid: 2; the atom that the radical attacks: the reacting one; the earlier steps: 1 × Cl₂; the kind of bond: one to the solid)", "what_changes": "the atom's replaced neighbours, and where an atom has unlike bonds the one that breaks", "about": "These values are gathered from the members' own records, and the series may have further members that aren't given here. A pair of members is compared in the methods that have both. The methods disagree on it if two put it in opposite orders, each by more than any stated margin, and it's otherwise too close to tell if one is within that margin. Signs are counted likewise. A percentage is null where the mean size is within the margin. Agreement between methods doesn't show that they're right.", "quantities": [{"quantity": "the barrier from the lowest earlier minimum on the surface to the saddle, in eV", "methods_and_checks": ["Plane-wave PAW DFT on slabs in the DFT code, with no zero-point terms. A learned potential proposed the structures, r²SCAN+rVV10 converged them, and any other method is a single point on those. For five abstractions of H from silanes and germane by H or Br atoms in the gas, whose measured activation energies are 0.03 to 0.22 eV, r²SCAN+rVV10 and HSE06-D3(BJ) gave no barrier, and CCSD(T) on r²SCAN+rVV10's paths was 67% too low, so all missed our mark. The highest step of one atom's removal didn't predict the measured activation energies of eight whole etches of Si and SiO₂, and missed our mark. Three of those, all by halogens or their atoms, had a stage for which no path to a stable product was found, and the other five were off by 0.8 eV on average (about 80%). RPBE has no dispersion term, so can put a state that dispersion binds, as it does a large adsorbed molecule, far too high. The methods' agreement is therefore also counted without it. A value “on a cluster” is a hybrid's on the slab, corrected to the named method on a cluster that is cut from it, and so isn't independent of that hybrid's."]}, {"quantity": "the largest rise on the whole way from the reactants to the products, any desorption included, in eV", "methods_and_checks": ["Plane-wave PAW DFT on slabs in the DFT code, with no zero-point terms. A learned potential proposed the structures, r²SCAN+rVV10 converged them, and any other method is a single point on those. For five abstractions of H from silanes and germane by H or Br atoms in the gas, whose measured activation energies are 0.03 to 0.22 eV, r²SCAN+rVV10 and HSE06-D3(BJ) gave no barrier, and CCSD(T) on r²SCAN+rVV10's paths was 67% too low, so all missed our mark. The highest step of one atom's removal didn't predict the measured activation energies of eight whole etches of Si and SiO₂, and missed our mark. Three of those, all by halogens or their atoms, had a stage for which no path to a stable product was found, and the other five were off by 0.8 eV on average (about 80%). RPBE has no dispersion term, so can put a state that dispersion binds, as it does a large adsorbed molecule, far too high. The methods' agreement is therefore also counted without it. A value “on a cluster” is a hybrid's on the slab, corrected to the named method on a cluster that is cut from it, and so isn't independent of that hybrid's."]}, {"quantity": "the saddle's energy from the gas, in eV", "methods_and_checks": ["Plane-wave PAW DFT on slabs in the DFT code, with no zero-point terms. A learned potential proposed the structures, r²SCAN+rVV10 converged them, and any other method is a single point on those. For five abstractions of H from silanes and germane by H or Br atoms in the gas, whose measured activation energies are 0.03 to 0.22 eV, r²SCAN+rVV10 and HSE06-D3(BJ) gave no barrier, and CCSD(T) on r²SCAN+rVV10's paths was 67% too low, so all missed our mark. The highest step of one atom's removal didn't predict the measured activation energies of eight whole etches of Si and SiO₂, and missed our mark. Three of those, all by halogens or their atoms, had a stage for which no path to a stable product was found, and the other five were off by 0.8 eV on average (about 80%). RPBE has no dispersion term, so can put a state that dispersion binds, as it does a large adsorbed molecule, far too high. The methods' agreement is therefore also counted without it. A value “on a cluster” is a hybrid's on the slab, corrected to the named method on a cluster that is cut from it, and so isn't independent of that hybrid's."]}, {"quantity": "the adsorption energy, in eV", "methods_and_checks": ["Plane-wave PAW DFT on slabs in the DFT code, with no zero-point terms. A learned potential proposed the structures, r²SCAN+rVV10 converged them, and any other method is a single point on those. For five abstractions of H from silanes and germane by H or Br atoms in the gas, whose measured activation energies are 0.03 to 0.22 eV, r²SCAN+rVV10 and HSE06-D3(BJ) gave no barrier, and CCSD(T) on r²SCAN+rVV10's paths was 67% too low, so all missed our mark. The highest step of one atom's removal didn't predict the measured activation energies of eight whole etches of Si and SiO₂, and missed our mark. Three of those, all by halogens or their atoms, had a stage for which no path to a stable product was found, and the other five were off by 0.8 eV on average (about 80%). RPBE has no dispersion term, so can put a state that dispersion binds, as it does a large adsorbed molecule, far too high. The methods' agreement is therefore also counted without it. A value “on a cluster” is a hybrid's on the slab, corrected to the named method on a cluster that is cut from it, and so isn't independent of that hybrid's."], "members": [{"member": "1 Ge, bond to *Ge (a back bond)", "note": "Its own record lists a doubt. A search for the etchant's first reaction there has a record of its own. Its layer is crowded, and the value includes that strain or its relief.", "r²SCAN+rVV10": -0.44, "HSE06-D3(BJ)": -0.33, "rev-vdW-DF2": -0.56, "RPBE": -0.23, "ωB97M-V on a cluster": -0.2}, {"member": "2 Ge, bond to *Ge (a back bond)", "note": "Its own record lists a doubt. Its layer is crowded, and the value includes that strain or its relief.", "r²SCAN+rVV10": -0.38, "CCSD(T) on a cluster": -0.22, "HSE06-D3(BJ)": -0.27, "rev-vdW-DF2": -0.51, "RPBE": -0.16, "ωB97M-V on a cluster": -0.24}, {"member": "3 Ge, bond to *Ge (a back bond)", "note": "Its own record lists a doubt. Its layer is crowded, and the value includes that strain or its relief.", "r²SCAN+rVV10": -0.54, "HSE06-D3(BJ)": -0.38, "rev-vdW-DF2": -0.68, "RPBE": -0.46, "ωB97M-V on a cluster": -0.06}, {"member": "none, bond to *Si (a back bond)", "note": "Its own record lists a doubt. Its layer is crowded, and the value includes that strain or its relief.", "r²SCAN+rVV10": -0.44, "HSE06-D3(BJ)": -0.33, "rev-vdW-DF2": -0.58, "RPBE": -0.31, "ωB97M-V on a cluster": -0.13}], "agreement": {"margin": 0.03, "all methods but RPBE and ωB97M-V on a cluster and CCSD(T) on a cluster": {"on_each_member's_sign": {"agree": 4, "disagree": 0}, "on_each_pair's_order": {"agree": 5, "disagree": 0, "too_close_to_tell": 1}}, "all methods": {"on_each_member's_sign": {"agree": 4, "disagree": 0}, "on_each_pair's_order": {"agree": 0, "disagree": 6}}, "HSE06-D3(BJ) against r²SCAN+rVV10": {"on_each_member's_sign": {"agree": 4, "disagree": 0}, "on_each_pair's_order": {"agree": 5, "disagree": 0, "too_close_to_tell": 1}, "mean_difference": 0.122, "mean_absolute_difference_as_percent_of_the_mean_size": 27.2, "mean_absolute_difference_in_changes_between_members_as_percent_of_their_mean_size": 31.3}, "rev-vdW-DF2 against r²SCAN+rVV10": {"on_each_member's_sign": {"agree": 4, "disagree": 0}, "on_each_pair's_order": {"agree": 5, "disagree": 0, "too_close_to_tell": 1}, "mean_difference": -0.133, "mean_absolute_difference_as_percent_of_the_mean_size": 29.4, "mean_absolute_difference_in_changes_between_members_as_percent_of_their_mean_size": 14.6}, "RPBE against r²SCAN+rVV10": {"on_each_member's_sign": {"agree": 4, "disagree": 0}, "on_each_pair's_order": {"agree": 5, "disagree": 0, "too_close_to_tell": 1}, "mean_difference": 0.16, "mean_absolute_difference_as_percent_of_the_mean_size": 35.6, "mean_absolute_difference_in_changes_between_members_as_percent_of_their_mean_size": 104.2}, "ωB97M-V on a cluster against r²SCAN+rVV10": {"on_each_member's_sign": {"agree": 4, "disagree": 0}, "on_each_pair's_order": {"agree": 0, "disagree": 5, "too_close_to_tell": 1}, "mean_difference": 0.292, "mean_absolute_difference_as_percent_of_the_mean_size": 65.0, "mean_absolute_difference_in_changes_between_members_as_percent_of_their_mean_size": 227.1}}}, {"quantity": "the reaction energy, in eV", "methods_and_checks": ["Plane-wave PAW DFT on slabs in the DFT code, with no zero-point terms. A learned potential proposed the structures, r²SCAN+rVV10 converged them, and any other method is a single point on those. For five abstractions of H from silanes and germane by H or Br atoms in the gas, whose measured activation energies are 0.03 to 0.22 eV, r²SCAN+rVV10 and HSE06-D3(BJ) gave no barrier, and CCSD(T) on r²SCAN+rVV10's paths was 67% too low, so all missed our mark. The highest step of one atom's removal didn't predict the measured activation energies of eight whole etches of Si and SiO₂, and missed our mark. Three of those, all by halogens or their atoms, had a stage for which no path to a stable product was found, and the other five were off by 0.8 eV on average (about 80%). RPBE has no dispersion term, so can put a state that dispersion binds, as it does a large adsorbed molecule, far too high. The methods' agreement is therefore also counted without it. A value “on a cluster” is a hybrid's on the slab, corrected to the named method on a cluster that is cut from it, and so isn't independent of that hybrid's."], "members": [{"member": "1 Ge, bond to *Ge (a back bond)", "note": "Its own record lists a doubt. A search for the etchant's first reaction there has a record of its own. Its layer is crowded, and the value includes that strain or its relief.", "r²SCAN+rVV10": -2.66, "HSE06-D3(BJ)": -2.58, "rev-vdW-DF2": -2.49, "RPBE": -1.88, "ωB97M-V on a cluster": -2.73}, {"member": "2 Ge, bond to *Ge (a back bond)", "note": "Its own record lists a doubt. Its layer is crowded, and the value includes that strain or its relief.", "r²SCAN+rVV10": -2.74, "CCSD(T) on a cluster": -2.56, "HSE06-D3(BJ)": -2.66, "rev-vdW-DF2": -2.6, "RPBE": -2.06, "ωB97M-V on a cluster": -2.75}, {"member": "3 Ge, bond to *Ge (a back bond)", "note": "Its own record lists a doubt. Its layer is crowded, and the value includes that strain or its relief.", "r²SCAN+rVV10": -2.64, "HSE06-D3(BJ)": -2.57, "rev-vdW-DF2": -2.51, "RPBE": -1.99, "ωB97M-V on a cluster": -2.65}, {"member": "none, bond to *Si (a back bond)", "note": "Its own record lists a doubt. Its layer is crowded, and the value includes that strain or its relief.", "r²SCAN+rVV10": -2.63, "HSE06-D3(BJ)": -2.57, "rev-vdW-DF2": -2.47, "RPBE": -1.9, "ωB97M-V on a cluster": -2.58}], "agreement": {"margin": 0.03, "all methods but RPBE and ωB97M-V on a cluster and CCSD(T) on a cluster": {"on_each_member's_sign": {"agree": 4, "disagree": 0}, "on_each_pair's_order": {"agree": 3, "disagree": 0, "too_close_to_tell": 3}}, "all methods": {"on_each_member's_sign": {"agree": 4, "disagree": 0}, "on_each_pair's_order": {"agree": 2, "disagree": 1, "too_close_to_tell": 3}}, "HSE06-D3(BJ) against r²SCAN+rVV10": {"on_each_member's_sign": {"agree": 4, "disagree": 0}, "on_each_pair's_order": {"agree": 3, "disagree": 0, "too_close_to_tell": 3}, "mean_difference": 0.0725, "mean_absolute_difference_as_percent_of_the_mean_size": 2.7, "mean_absolute_difference_in_changes_between_members_as_percent_of_their_mean_size": 20.0}, "rev-vdW-DF2 against r²SCAN+rVV10": {"on_each_member's_sign": {"agree": 4, "disagree": 0}, "on_each_pair's_order": {"agree": 3, "disagree": 0, "too_close_to_tell": 3}, "mean_difference": 0.15, "mean_absolute_difference_as_percent_of_the_mean_size": 5.6, "mean_absolute_difference_in_changes_between_members_as_percent_of_their_mean_size": 40.0}, "RPBE against r²SCAN+rVV10": {"on_each_member's_sign": {"agree": 4, "disagree": 0}, "on_each_pair's_order": {"agree": 3, "disagree": 0, "too_close_to_tell": 3}, "mean_difference": 0.71, "mean_absolute_difference_as_percent_of_the_mean_size": 26.6, "mean_absolute_difference_in_changes_between_members_as_percent_of_their_mean_size": 125.7}, "ωB97M-V on a cluster against r²SCAN+rVV10": {"on_each_member's_sign": {"agree": 4, "disagree": 0}, "on_each_pair's_order": {"agree": 2, "disagree": 0, "too_close_to_tell": 4}, "mean_difference": -0.01, "mean_absolute_difference_as_percent_of_the_mean_size": 1.3, "mean_absolute_difference_in_changes_between_members_as_percent_of_their_mean_size": 102.9}}}]}